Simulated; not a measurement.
{"formula": "Pr4N2Se3", "space_group": "C2/c", "property": "refractive index and optical absorption", "method": {"name": "r²SCAN by independent particles, moved to HSE06's gap, without excitons, local fields, phonons or spin–orbit coupling", "program": "our DFT code"}, "notes": ["The 4f electrons of Pr are held in the core, so every transition from or to them is missing, and the real crystal can absorb light below these onsets.", "The onsets share the error of HSE06's gap. In our tests on six semiconductors with 4f electrons in the core, HSE06's gap was narrower than the measured one, mostly an edge of absorption, by 0.35 eV on average and by up to 0.6.", "Coordinates of k are in the reciprocal axes of the conventional cell.", "The remaining notes are on the crystal's structure and ground state.", "Pr is calculated as trivalent, with its 4f electrons held in the core, so their moment and levels are left out. Its PAW file is pslibrary's, regenerated with an added f projector that was set by agreement with VASP.", "The gap in r²SCAN is typically 20 to 30% too narrow, by our tests."], "structure": {"cell": {"a": 13.255, "b": 10.307, "c": 6.539, "beta": 89.8}, "sites": [["Pr", "8f", 0.126, 0.1833, 0.0297], ["Pr", "8f", 0.1647, 0.4204, 0.5717], ["N", "8f", 0.2056, 0.3761, 0.9149], ["Se", "4e", 0, 0.4034, 0.25], ["Se", "8f", 0.1157, 0.1313, 0.5348]], "relaxed_in": "r²SCAN", "starting_structure": "a measured one from the Crystallography Open Database"}, "values": {"refractive_index_at_long_wavelengths": 2.62, "electronic_permittivity": 6.84, "refractive_index_at_589_nm": 2.84, "refractive_index_at_589_nm_by_polarisation": {"at 42° from c": 2.78, "at 42° from a": 2.87, "along b": 2.88}, "birefringence_at_long_wavelengths": 0.059, "birefringence_at_589_nm": 0.092, "abbe_number": null, "onset_of_direct_absorption_at_1_per_μm_eV": 2.39, "onset_above_band_gap_eV": 0.25, "onset_of_direct_absorption_at_10_per_μm_eV": 3.24, "direct_absorption_at_589_nm_per_μm": 0, "efficiency_of_an_ideal_solar_cell_0.5_μm_thick_by_direct_absorption_percent": 13.1}, "ground_state": {"method": "r²SCAN", "program": "our DFT code", "energy_above_hull_meV_per_atom": 0, "magnetic_order_without_4f_moments": "none"}, "notes_on_the_results": {"notes": ["Every transition is moved up by 0.48 eV, which makes the least direct gap 2.16 eV, as in HSE06. The band gap in HSE06 is 2.14 eV, and without phonons nothing is absorbed between the two.", "The transition across r²SCAN's least direct gap, at a point near k = (0, 0.52, 0), is weak: its Kane energy 2|p|²/m is 0.01 eV, as a mean over polarisations. The first transition at that point whose mean Kane energy is 1 eV or more lies 1.29 eV higher.", "Some polarisation reaches 1 per μm at 2.35 eV, and at 2.57 eV all of them do, a spread of 0.22 eV. The first polarisation lies along b and the last at 21° from c, 90° apart.", "Up to 9 eV, the mean ε₂, smoothed, has a peak of 10 at 5.5 eV.", "The mean index rises by 0.2185 from 656 to 486 nm, for an Abbe number of 8.4, which doesn't count, since the crystal absorbs at or near those wavelengths.", "Sunlight (AM1.5G) offers 11.7 mA/cm² above the band gap of 2.14 eV, of which a film 500 nm thick on a mirror, with no reflection at its front, absorbs 7.8. With only the radiative loss of a perfect absorber with that gap, a film's efficiency would be 13.1%."], "on_the_method": {"known_error": "We have no test with 4f electrons held in the core, and in our tests on 54 other crystals with direct gaps over 1.2 eV, it missed the refractive index measured below the gap by 3% on average."}}, "run_times": {"this_property": ["Our DFT code, HSE06 single point with band energies (18 atoms, 36 k-points, bands at 7 k-points): 4.9 min on 32 vCPUs (AMD EPYC).", "Our DFT code, r²SCAN single point with independent-particle optics, 2 runs (18 atoms, 48 k-points): 31 s (1 k-point for the optics, 72 empty bands) and 23 min (122 empty bands) on 4 vCPUs (AMD EPYC).", "Together these used 4.2 vCPU-hours."]}}